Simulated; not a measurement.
{"material": "amorphous Al₆₄P₂₅B₁₁ oxide", "nominal_atomic_percent": {"Al": 23.27, "B": 4.0, "O": 63.64, "P": 9.09}, "how_its_cells_were_made": "The learned potential PET-MAD-S 1.6 cooled 6 melts of about 99 atoms (starting temperature 4000 to 4400 K) at 110 to 120 K/ps, with its pressure corrected to DFT's, to 45% of their starting temperature, and then to 300 K in a few ps. VASP, in r²SCAN+rVV10 without spin, then relaxed each glass's atoms and volume at 0 K. Springs kept the hot anions from pairing. So fast a quench leaves more disorder than a real glass has, and the composition may really crystallise or unmix.", "cell": "Number 5 of 6. One cell's values scatter about the glass's.", "atoms_in_the_cell": {"Al": 23, "B": 4, "O": 63, "P": 9}, "structure": {"method": "A learned potential's quench, last relaxed in r²SCAN+rVV10 by our DFT code.", "cubic_cell_side_angstrom": 10.543, "positions_angstrom": {"Al": [[4.05, 1.04, 5.69], [8.14, 0.91, 0.27], [5.27, 10.4, 9.81], [7.69, 9.19, 8.56], [4.92, 9.55, 1.83], [8.53, 6.18, 9.27], [6.65, 3.93, 10.33], [1.5, 8.06, 9.04], [2.56, 4.4, 7.27], [1.47, 0.66, 8.14], [9.96, 1.58, 5.86], [5.82, 4.88, 3.39], [7.16, 10.24, 5.36], [4.48, 2.11, 0.74], [7.24, 2.85, 2.14], [8.48, 5.85, 1.61], [0.73, 5.39, 3.31], [0.64, 4.69, 0.47], [6.71, 2.31, 5.23], [3.49, 9.76, 7.4], [9.79, 0.3, 2.32], [3.2, 8.7, 4.41], [7.25, 7.49, 6.59]], "B": [[9.52, 1.8, 8.6], [9.48, 6.78, 5.2], [3.79, 7.78, 0.04], [0.5, 5.68, 8.59]], "O": [[7.43, 9.33, 6.83], [5.23, 0.56, 1.05], [9.21, 9.79, 0.96], [2.0, 3.58, 5.88], [3.64, 7.07, 4.85], [0.64, 1.89, 4.6], [1.46, 8.8, 4.59], [1.87, 9.45, 8.09], [5.77, 0.77, 5.1], [4.93, 9.73, 8.27], [6.5, 8.82, 2.04], [0.01, 1.57, 7.68], [7.48, 4.64, 2.44], [6.05, 6.72, 3.37], [3.02, 7.44, 9.56], [10.24, 5.5, 9.74], [8.35, 7.28, 2.7], [3.97, 6.95, 1.15], [3.59, 5.73, 6.91], [0.02, 10.38, 6.0], [4.17, 4.97, 2.56], [0.67, 8.5, 0.04], [4.48, 8.96, 0.18], [7.16, 8.75, 4.4], [7.63, 2.61, 0.33], [8.25, 6.44, 5.63], [3.45, 3.41, 8.41], [3.8, 9.74, 5.69], [10.39, 6.0, 4.61], [1.17, 4.61, 8.22], [7.07, 10.35, 9.78], [5.09, 5.0, 5.05], [0.56, 6.94, 8.11], [9.5, 1.16, 9.74], [5.58, 7.09, 6.41], [5.1, 2.21, 6.92], [8.22, 1.18, 5.38], [10.2, 5.25, 1.85], [0.61, 2.97, 0.31], [8.59, 5.03, 7.86], [8.46, 2.59, 8.17], [1.72, 0.95, 9.86], [6.28, 2.99, 3.67], [9.4, 9.19, 9.07], [9.91, 9.81, 3.68], [7.58, 7.41, 8.38], [2.88, 0.95, 7.15], [2.82, 2.15, 1.17], [3.15, 1.97, 4.43], [5.51, 3.43, 1.06], [8.92, 7.42, 0.17], [1.59, 3.83, 3.45], [7.2, 3.65, 6.28], [5.89, 3.77, 8.76], [4.77, 1.67, 9.46], [8.34, 1.28, 2.15], [9.65, 3.39, 6.14], [3.73, 9.37, 2.97], [7.62, 5.37, 0.0], [2.35, 5.06, 0.72], [0.75, 0.9, 1.67], [2.07, 6.41, 2.74], [9.79, 8.13, 5.51]], "P": [[9.71, 8.72, 10.49], [1.45, 1.74, 0.6], [7.01, 7.87, 3.13], [1.87, 2.81, 4.57], [4.81, 2.78, 8.31], [4.5, 6.21, 5.77], [0.09, 9.29, 4.94], [8.49, 3.75, 7.06], [3.15, 5.8, 1.82]]}}, "density": {"method": "The volume that VASP's r²SCAN+rVV10 gave after the learned potential's quench.", "known_error": "It was 4% from the measured density (root mean square) in 45 oxide glasses and dense films.", "g_per_cm3": 2.76}, "thermal_conductivity": {"method": "Calculated by the harmonic theory of Allen and Feldman, in r²SCAN+rVV10 without spin, by our plane-wave PAW DFT code. That relaxed the cell's atoms again at its volume, to 0.003 eV/Å, and found its force constants by perturbation theory, at 500 eV and Γ. They were interpolated to 4×4×4 wavevectors, with the long-ranged forces of the Born charges. A mode's diffusivity sums its couplings to the others by the heat flux, and we gave that sum's delta function a Gaussian's standard deviation of 1.6 meV, which is four spacings of the lower half of the modes. The modes have Bose–Einstein statistics, and the structure is frozen at every temperature. Anharmonicity, the long free paths of sound waves, any electrons' heat and a film's interfaces are left out.", "known_error": "It usually reads low, and it failed its check on films. For about 55 bulk oxide glasses at room temperature, it gave a median 0.8 of the measured value, and 0.65 to 1.1 for eight in ten. About a quarter of those were measured as diffusivities, which we multiplied by our own heat capacities. For 19 oxide and nitride films the median was 0.8 too, but that range was 0.5 to 1.6, and it predicted the changes between one laboratory's films no better than assuming none. In–Zn and In–Ga–Zn oxides read 0.45 to 0.75, and no oxide of Hf or Zr could be checked. Other temperatures are nearly unchecked, and the cold values can be much lower still, as Si₃N₄'s was at 100 K.", "cautions": ["Some of these results are doubtful; see the notes after them."], "at_300_k_w_per_m_k": 0.975, "along_x_y_and_z_at_300_k_w_per_m_k": [0.979, 0.986, 0.959], "by_temperature_w_per_m_k": {"100 K": 0.452, "150 K": 0.646, "200 K": 0.79, "250 K": 0.896, "300 K": 0.975, "400 K": 1.08, "500 K": 1.14, "600 K": 1.18}, "notes_on_the_results": {"cautions": ["In this cell, some interpolated modes away from Γ are imaginary, and are left out.", "In this cell, halving or doubling the Gaussian changes the value at 100 K by 13%."]}}, "dielectric_response": {"method": "Perturbation theory in r²SCAN+rVV10 by our DFT code, on a shifted 2×2×2 mesh, with the ions' part from the harmonic modes at Γ. One soft mode can dominate that part in a cell.", "known_error": "These weren't themselves checked against measurements. In 356 oxide cells both constants were a median 2% above those of a method in VASP, whose static constant erred by about 25% against measured oxides. That one was 1.6 to 1.8 times too high for five of nine films with much La or Zr, and only 0.4 to 0.6 of the four highest measured constants, those of Nb₂O₅, SrTa₂O₆, LaLuO₃ and a bismuth borate.", "electronic_dielectric_constant": 2.51, "static_dielectric_constant": 6.36, "mean_born_charges_e": {"Al": 2.79, "B": 2.15, "O": -1.67, "P": 3.57}}, "run_times": ["r²SCAN+rVV10 relaxation, perturbation theory with a field and Allen–Feldman sums in our DFT code (99 atoms): 338 s on 16 vCPUs (AMD EPYC)."]}